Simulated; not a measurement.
{"formula": "Na4BeBr6", "space_group": "Cc", "property": "electric field gradients and quadrupole couplings", "method": {"name": "r²SCAN+rVV10", "program": "dft", "known_error": "In our tests on 74 crystals, 83 quadrupole couplings of various elements lay typically 10% from the measured ones, and within 25% four times in five, though small ones can be far off."}, "notes": ["The gradients are for atoms at rest. Vzz is the tensor's principal value of largest size. A coupling is the size of eQVzz/h, for the isotope's tabulated quadrupole moment Q (Stone, IAEA, INDC(NDS)-0833, 2021). A site's number counts its element's sites in the structure's order.", "The remaining notes are on the crystal's structure and ground state.", "The gap of a halide in r²SCAN+rVV10 is typically 25 to 35% too narrow, by our tests."], "caution": "Some of these results are doubtful; see the notes after them.", "values": {"sites": {"Na1": {"Vzz_1e21_V_per_m2": 0.46, "asymmetry": 0.89, "isotope": "23Na", "quadrupole_coupling_size_MHz": 1.17, "highest_NQR_line_MHz": 0.655}, "Na2": {"Vzz_1e21_V_per_m2": 0.56, "asymmetry": 0.74, "isotope": "23Na", "quadrupole_coupling_size_MHz": 1.42, "highest_NQR_line_MHz": 0.77}, "Na3": {"Vzz_1e21_V_per_m2": -0.73, "asymmetry": 0.94, "isotope": "23Na", "quadrupole_coupling_size_MHz": 1.84, "highest_NQR_line_MHz": 1.04}, "Na4": {"Vzz_1e21_V_per_m2": 0.49, "asymmetry": 0.86, "isotope": "23Na", "quadrupole_coupling_size_MHz": 1.24, "highest_NQR_line_MHz": 0.692}, "Be": {"Vzz_1e21_V_per_m2": -0.092, "asymmetry": 0.74, "isotope": "9Be", "quadrupole_coupling_size_MHz": 0.117, "highest_NQR_line_MHz": 0.064}, "Br1": {"Vzz_1e21_V_per_m2": 16.6, "asymmetry": 0.23, "Vzz_axis": "towards a neighbouring Be", "isotope": "79Br", "quadrupole_coupling_size_MHz": 124, "highest_NQR_line_MHz": 62.7}, "Br2": {"Vzz_1e21_V_per_m2": 16.9, "asymmetry": 0.18, "Vzz_axis": "towards a neighbouring Be", "isotope": "79Br", "quadrupole_coupling_size_MHz": 126, "highest_NQR_line_MHz": 63.4}, "Br3": {"Vzz_1e21_V_per_m2": 17.0, "asymmetry": 0.09, "Vzz_axis": "towards a neighbouring Be", "isotope": "79Br", "quadrupole_coupling_size_MHz": 127, "highest_NQR_line_MHz": 63.4}, "Br4": {"Vzz_1e21_V_per_m2": -1.89, "asymmetry": 0.59, "Vzz_axis": "at 22° to its shortest bond (to Na)", "isotope": "79Br", "quadrupole_coupling_size_MHz": 14.1, "highest_NQR_line_MHz": 7.45}, "Br5": {"Vzz_1e21_V_per_m2": 19.5, "asymmetry": 0.27, "Vzz_axis": "towards a neighbouring Be", "isotope": "79Br", "quadrupole_coupling_size_MHz": 145, "highest_NQR_line_MHz": 73.5}, "Br6": {"Vzz_1e21_V_per_m2": -4.71, "asymmetry": 0.39, "Vzz_axis": "at 60° to its shortest bond (to Na)", "isotope": "79Br", "quadrupole_coupling_size_MHz": 35.1, "highest_NQR_line_MHz": 18.0}}}, "structure": {"cell": {"a": 13.428, "b": 7.44, "c": 13.706, "beta": 111.08}, "sites": [["Na", "4a", 0, 0.1117, 0], ["Na", "4a", 0.1289, 0.3057, 0.3469], ["Na", "4a", 0.2921, 0.3318, 0.7016], ["Na", "4a", 0.3518, 0.1261, 0.0225], ["Be", "4a", 0.0593, 0.2383, 0.755], ["Br", "4a", 0.0836, 0.4747, 0.6662], ["Br", "4a", 0.1423, 0.2979, 0.9229], ["Br", "4a", 0.137, 0.0084, 0.7115], ["Br", "4a", 0.3153, 0.2409, 0.5147], ["Br", "4a", 0.389, 0.295, 0.2204], ["Br", "4a", 0.4508, 0.2779, 0.8964]], "relaxed_in": "r²SCAN+rVV10", "starting_structure": "a calculated one from the Alexandria database"}, "ground_state": {"method": "r²SCAN+rVV10", "program": "dft", "energy_above_hull_meV_per_atom": 54, "magnetic_order": "none"}, "notes_on_the_results": {"notes": ["By Löwdin's projections, Br2's p orbital along the axis of Vzz holds 1.68 electrons, and the two across it 1.90 each on average; Br3's p orbital along the axis of Vzz holds 1.68 electrons, and the two across it 1.90 each on average; Br5's p orbital along the axis of Vzz holds 1.67 electrons, and the two across it 1.90 each on average. These counts move charge from anions to cations, so they compare only between sites with like neighbours, and to about 0.03 electron. In our tests such counts followed large changes of a gradient, but not always those of about 10%.", "Where the asymmetry is near 1, Vzz's sign and axis say little."]}, "run_times": {"this_property": ["r²SCAN+rVV10 single point with electric field gradients (22 atoms, 64 k-points): 22 s on 16 vCPUs (Intel Xeon).", "r²SCAN+rVV10 single point (22 atoms, 64 k-points): 27 s on 16 vCPUs (AMD EPYC).", "Together these used 13 vCPU-minutes."]}}